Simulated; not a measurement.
{"formula": "La2Cu2O5", "space_group": "Pbam", "property": "Bader charges", "method": {"name": "r²SCAN, with Bader's analysis of the density", "program": "our DFT code", "known_error": "In our tests on over 100 crystals, our DFT code's and VASP's mean charges of an element differed by 0.01 e in the median, and by about 0.3 e at most, in perchlorates, where our DFT code's match a calculation with all the electrons."}, "notes": ["A Bader charge is not an oxidation state: in a salt it's usually smaller, and in an alloy it also counts how the atoms share the space.", "Our own script averages the atoms' charges, and gives any maximum of the density on a bond between two like atoms of a non-metal or metalloid to those atoms.", "The remaining notes are on the crystal's structure and ground state.", "r²SCAN can choose the wrong magnetic order, or give one to a crystal that really has none."], "caution": "The crystal's structure or ground state is in some doubt; see the notes after the results.", "values": {"mean_charges_e": {"La": 2.13, "Cu": 1.07, "O": -1.28}, "mean_basin_volumes_Å3": {"La": 17.4, "Cu": 9.5, "O": 11.6}}, "structure": {"cell": {"a": 5.472, "b": 10.504, "c": 3.883}, "sites": [["La", "4g", 0.193, 0.1382, 0], ["Cu", "4h", 0.2056, 0.3945, 0.5], ["O", "2b", 0, 0, 0.5], ["O", "4g", 0.2135, 0.3964, 0], ["O", "4h", 0.0768, 0.7113, 0.5]], "relaxed_in": "r²SCAN", "starting_structure": "a measured one from the Crystallography Open Database"}, "ground_state": {"method": "r²SCAN", "program": "our DFT code", "energy_above_hull_meV_per_atom": 13, "magnetic_order": "antiferromagnetic"}, "notes_on_the_results": {"notes": ["The remaining notes are on the crystal's structure and ground state.", "Without a U, the gap in r²SCAN of a compound with moments on an open d shell can be several times too narrow."]}, "run_times": {"this_property": ["Our DFT code, r²SCAN single point with Bader charges (36 atoms, 96 k-points, spin-polarised): 41 s on 16 vCPUs (AMD EPYC)."]}}